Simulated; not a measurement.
{"reaction": "ZnMe(iPr) → ZnHMe + propene", "what": "β-Hydride elimination from iPr in isopropyl(methyl)zinc, in the gas", "ligands": {"Me": "methyl", "iPr": "isopropyl"}, "about": "Each species is calculated as one uncharged molecule in vacuum, in its lowest form found, whatever its form in a real solid, liquid or vapour. Molecules are chosen to fill series, and some have never been made.", "series": ["β-Hydride elimination from X in ZnMeX, in the gas", "β-Hydride elimination from iPr in Zn(iPr)Z, in the gas"], "method": {"program": "The DFT code, in Gaussian basis sets, with all electrons and scalar relativity (X2C).", "structures": "Shapes, conformers and spins were searched with the learned potential OrbMol-v2. The lowest few of each spin were then relaxed in PBE0-D3(BJ), which also gave the harmonic vibrations. That used x2c-TZVPPall on C and H, and the energies' basis on other atoms.", "energies": "Single points on those structures, each with a search for lower electronic states, in x2c-TZVPPall (quadruple zeta from K on) with added diffuse functions, and with no counterpoise correction. Open shells are unrestricted, and so is a singlet where that lowers it. Each species has the spin that is lowest in ωB97M-V, which is the main method. ωB97M(2) is a double hybrid.", "CCSD(T)": "On restricted Hartree–Fock orbitals, in x2c-TZVPPall, plus MP2's change on going to x2c-QZVPPall with added diffuse functions. Hf to Hg instead have cc-pwCVTZ-PP and cc-pwCVQZ-PP, with core potentials. The valence is correlated, with any shells just under it, and the rest is frozen. It isn't extrapolated to a complete basis.", "thermal_terms": "An ideal gas at 1 bar, of rigid rotors with PBE0-D3(BJ)'s unscaled harmonic vibrations. The entropy of modes under about 100 cm⁻¹ is damped by Grimme's formula. Only one conformer counts, so entropies and free energies of floppy molecules are rough. All the methods share these terms, and the spin–orbit shift.", "charges_and_bond_orders": "Intrinsic charges and spin populations come from the DFT code's own form of intrinsic atomic orbitals, and bond orders are Wiberg–Mayer indices in similar orbitals.", "spin_orbit_coupling": "Only degenerate radicals' first-order lowering is counted, from their PBE0 orbitals, or for a free atom from the DFT code's built-in PBE atom."}, "check_against_measurements": "This kind of step is unchecked, as the check had no such case. On 16 measured enthalpies of reductive elimination (of H2, CH4, SiH4 or a halogen, mostly from groups 13 and 14), ωB97M-V is off by a mean of 11 kJ/mol (3.7%), and passes the marks that were set beforehand.", "check_of_the_search": "Of 139 random reactions that were searched again, with 2.5 times the effort and other random starts, 0 of 263 species and 2 of 32 saddles came out over 4 kJ/mol lower. The largest fall in a barrier was 41 kJ/mol (13%). The reaction enthalpies moved by a mean of 0.1 kJ/mol (0.04%). That leaves out 1 whose repeat hadn't ended.", "products_less_reactants": {"enthalpy_at_298_K_kJ_per_mol": {"ωB97M-V": 78.1, "PBE0-D3(BJ)": 91.7, "r²SCAN-D4": 84.6, "ωB97M(2)": 84.6, "CCSD(T)": 88.5}, "agreement": "The 5 values agree on its sign. They span 14 kJ/mol, or 17% of ωB97M-V's.", "its_parts_kJ_per_mol": {"ωB97M-V electronic energy": 94.6, "spin–orbit shift": 0.0, "PBE0-D3(BJ) zero-point energy": -17.3, "heating to 298 K": 0.8}, "PBE0-D3(BJ)_entropy_at_298_K_J_per_mol_K": 144, "ωB97M-V_Gibbs_energy_at_1_bar_kJ_per_mol": {"298 K": 35, "500 K": 4, "700 K": -27}, "D3(BJ)_dispersion's_part_of_PBE0's_value_kJ_per_mol": 8.1}, "barrier": {"path": "One step, in the reactant's spin, in which a hydrogen moves from the ligand's β carbon to the centre, through a four-membered ring. No other mechanism was searched, and one may be faster.", "search": "It's the lowest found in 16 tries with the learned potential OrbMol-v2, refined in PBE0-D3(BJ). Only the potential's own saddle, which lies close by, was followed downhill to both sides.", "check_against_measurements": "This reaction counts as unchecked, as the check had too few cases like it. A check on 9 measured activation energies (of β-hydride elimination from alkyls of B, Al and Ga, and of the decay of SiH4, Si2H6 and GeH4) missed its marks, as only 5 gave a saddle in PBE0. With ωB97M-V added for such saddles, 9 of the same cases give one, and ωB97M-V is off by a mean of 10 kJ/mol (6.3%), and most on Si2H6, whose saddle lies under its products. Its changes between like molecules are 83% off, and too few are clear for a verdict.", "from_the_separate_reactants_to_the_saddle_without_tunnelling": {"enthalpy_at_298_K_kJ_per_mol": {"ωB97M-V": 192.1, "PBE0-D3(BJ)": 187.0, "r²SCAN-D4": 174.4, "ωB97M(2)": 194.3, "CCSD(T)": 191.8}, "agreement": "The 5 values agree on its sign. They span 20 kJ/mol, or 10% of ωB97M-V's.", "its_parts_kJ_per_mol": {"ωB97M-V electronic energy": 207.0, "spin–orbit shift": 0.0, "PBE0-D3(BJ) zero-point energy": -14.2, "heating to 298 K": -0.7}, "PBE0-D3(BJ)_entropy_at_298_K_J_per_mol_K": 1, "ωB97M-V_Gibbs_energy_at_1_bar_kJ_per_mol": {"298 K": 192, "500 K": 191, "700 K": 191}, "D3(BJ)_dispersion's_part_of_PBE0's_value_kJ_per_mol": -0.9}, "saddle_in_PBE0-D3(BJ)": {"imaginary_wavenumber_cm⁻¹": 834, "breaking": [{"bond": "C–H", "length_Å": 1.644, "order": 0.45}, {"bond": "Zn–C", "length_Å": 2.096, "order": 0.19}], "forming": [{"bond": "Zn–H", "length_Å": 1.672, "order": 0.15}], "moving_hydrogen's_intrinsic_charge_e": -0.37, "centre's_intrinsic_charge_e": 1.34, "atoms_Å": "Zn 0.000 0.000 0.000; C 1.406 1.319 0.044; H 1.044 2.214 0.554; H 1.718 1.599 -0.962; H 2.270 0.946 0.595; C -0.686 -1.618 -2.456; C -1.360 -0.842 -1.354; C -1.597 -1.441 -0.088; H 0.108 -2.263 -2.068; H -0.227 -0.961 -3.196; H -1.387 -2.271 -2.991; H -2.055 -0.065 -1.655; H -0.600 -1.047 1.158; H -1.327 -2.480 0.068; H -2.455 -1.130 0.497"}}, "rates": {"method": "Transition-state theory for this one path, with no tunnelling or recrossing. It's capped where the step or its reverse would outrun the collisions of hard spheres 5 Å across. It's the forward rate alone, in the high-pressure limit, so a small molecule at a reactor's pressure can be far slower, and a surface far faster. The rates aren't checked against measurements, and an error of 10 kJ/mol changes one 8-fold at 300 °C. The methods share their entropies, whose error can be tenfold too, and isn't in the spread.", "200 °C": {"log10_of_the_rate_per_s": {"ωB97M-V": -8.2, "PBE0-D3(BJ)": -7.6, "r²SCAN-D4": -6.2, "ωB97M(2)": -8.4, "CCSD(T)": -8.1}, "spread_across_methods_in_powers_of_ten": 2.2, "in_ωB97M-V": {"set_by": "the saddle", "ΔH_kJ_per_mol": 192, "log10_of_the_prefactor_of_exp(−ΔH/RT)_per_s": 13.0}}, "300 °C": {"log10_of_the_rate_per_s": {"ωB97M-V": -4.4, "PBE0-D3(BJ)": -3.9, "r²SCAN-D4": -2.7, "ωB97M(2)": -4.6, "CCSD(T)": -4.3}, "spread_across_methods_in_powers_of_ten": 1.8, "in_ωB97M-V": {"set_by": "the saddle", "ΔH_kJ_per_mol": 192, "log10_of_the_prefactor_of_exp(−ΔH/RT)_per_s": 13.1}}, "400 °C": {"log10_of_the_rate_per_s": {"ωB97M-V": -1.7, "PBE0-D3(BJ)": -1.3, "r²SCAN-D4": -0.3, "ωB97M(2)": -1.9, "CCSD(T)": -1.7}, "spread_across_methods_in_powers_of_ten": 1.5, "in_ωB97M-V": {"set_by": "the saddle", "ΔH_kJ_per_mol": 192, "log10_of_the_prefactor_of_exp(−ΔH/RT)_per_s": 13.2}}}, "species": [{"species": "ZnMe(iPr)", "name": "isopropyl(methyl)zinc", "formula": "C4H10Zn", "spin": "singlet", "starts_relaxed": {"by the learned potential": 24, "by DFT, until clearly higher": 1}, "in_PBE0-D3(BJ)": {"bonds_to_the_centre": [{"ligand": "Me", "count": 1, "distances_Å": {"Zn–C": 1.93}, "bond_order": 0.55, "relaxed_force_constant_N_per_m": 225, "ligand's_intrinsic_charge_e": -0.59}, {"ligand": "iPr", "count": 1, "distances_Å": {"Zn–C": 1.952}, "bond_order": 0.53, "relaxed_force_constant_N_per_m": 209, "ligand's_intrinsic_charge_e": -0.56}], "angles_degrees": {"C–Zn–C": [180]}, "centre's_charge_e": {"intrinsic": 1.15, "Bader": 0.8}, "dipole_moment_D": 0.17, "highest_filled_level_eV": -6.54, "orbital_gap_eV": 6.22, "zero_point_energy_kJ_per_mol": 335.4, "entropy_at_298_K_J_per_mol_K": 373, "strongest_harmonic_infrared_bands_[cm⁻¹,km/mol]": [[592, 42], [667, 46], [3003, 125], [3068, 69], [3099, 67]], "atoms_Å": "Zn 0.000 0.000 0.000; C 1.453 1.141 0.558; H 1.082 2.027 1.081; H 2.038 1.482 -0.300; H 2.130 0.615 1.235; C -1.082 -2.040 -1.752; C -1.465 -1.159 -0.565; C -2.005 -2.010 0.583; H -0.267 -2.726 -1.501; H -0.759 -1.457 -2.618; H -1.928 -2.660 -2.074; H -2.269 -0.488 -0.891; H -2.357 -1.405 1.423; H -1.246 -2.694 0.972; H -2.848 -2.630 0.253"}}, {"species": "ZnHMe", "name": "hydrido(methyl)zinc", "formula": "CH4Zn", "spin": "singlet", "starts_relaxed": {"by the learned potential": 24, "by DFT, until clearly higher": 3}, "in_PBE0-D3(BJ)": {"bonds_to_the_centre": [{"ligand": "H", "count": 1, "distances_Å": {"Zn–H": 1.526}, "bond_order": 0.55, "relaxed_force_constant_N_per_m": 220, "ligand's_intrinsic_charge_e": -0.51}, {"ligand": "Me", "count": 1, "distances_Å": {"Zn–C": 1.926}, "bond_order": 0.51, "relaxed_force_constant_N_per_m": 231, "ligand's_intrinsic_charge_e": -0.58}], "angles_degrees": {"C–Zn–H": [180]}, "centre's_charge_e": {"intrinsic": 1.1, "Bader": 0.77}, "dipole_moment_D": 0.49, "highest_filled_level_eV": -7.56, "orbital_gap_eV": 7.21, "zero_point_energy_kJ_per_mol": 108.8, "entropy_at_298_K_J_per_mol_K": 253, "strongest_harmonic_infrared_bands_[cm⁻¹,km/mol]": [[438, 75], [574, 15], [706, 131], [1940, 223], [3123, 22]], "atoms_Å": "Zn 0.000 0.000 0.000; H -0.489 -0.570 1.329; C 0.618 0.719 -1.676; H -0.087 0.501 -2.482; H 1.585 0.294 -1.955; H 0.734 1.804 -1.620"}}, {"species": "propene", "name": "propene", "formula": "C3H6", "smiles": "C=CC", "spin": "singlet"}], "run_times": ["search over shapes, conformers and spins, with the learned potential OrbMol-v2, 3 runs (6 to 15 atoms): 18 to 54 s each on 4 vCPUs (AMD EPYC, Intel Xeon).", "PBE0-D3(BJ) relaxations and vibrations, in the DFT code, 3 runs (6 to 15 atoms): 12 to 137 s each on 4 vCPUs (AMD EPYC).", "single points in four functionals, with PBE0's charges and bond orders, in the DFT code, 4 runs (6 to 15 atoms): 27 to 149 s each on 4 vCPUs (AMD EPYC).", "CCSD(T) in a triple-zeta basis, and MP2 in a quadruple-zeta one, in the DFT code, 2 runs (15 atoms): 105 to 145 s each on 16 vCPUs (AMD EPYC, Intel Xeon).", "CCSD(T) in a triple-zeta basis, and MP2 in a quadruple-zeta one, in the DFT code, 2 runs (6 to 9 atoms): 7 to 12 s each on 8 vCPUs (AMD EPYC).", "search for the saddle point, with the learned potential OrbMol-v2 (15 atoms): 300 s on 4 vCPUs (Intel Xeon).", "PBE0-D3(BJ) saddle search and vibrations, in the DFT code (15 atoms): 135 s on 4 vCPUs (AMD EPYC)."]}